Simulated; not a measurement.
{"formula": "Sb2Se3", "space_group": "Pnma", "property": "electric field gradients and quadrupole couplings", "method": {"name": "r²SCAN+rVV10", "program": "dft", "known_error": "In our tests on 74 crystals, 83 quadrupole couplings of various elements lay typically 10% from the measured ones, and within 25% four times in five, though small ones can be far off."}, "notes": ["The gradients are for atoms at rest. Vzz is the tensor's principal value of largest size. A coupling is the size of eQVzz/h, for the isotope's tabulated quadrupole moment Q (Stone, IAEA, INDC(NDS)-0833, 2021). A site's number counts its element's sites in the structure's order.", "Spin–orbit coupling is left out, which can move the gradients at and beside Sb. In our tests it moved some heavy elements' by next to nothing, and Bi's in Bi₂Se₃ by over half.", "The remaining notes are on the crystal's structure and ground state.", "A crystal with this formula and space group has been made, but this one began from another, predicted structure, and needn't have the same arrangement of atoms."], "caution": "The crystal's structure or ground state is in some doubt; see the notes after the results.", "values": {"sites": {"Sb1": {"Vzz_1e21_V_per_m2": -18.2, "asymmetry": 0.05, "Vzz_axis": "at 48° to its shortest bond (to Se)", "isotope": "121Sb", "quadrupole_coupling_size_MHz": 239, "highest_NQR_line_MHz": 71.7}, "Sb2": {"Vzz_1e21_V_per_m2": -19.9, "asymmetry": 0.05, "Vzz_axis": "at 45° to its shortest bond (to Se)", "isotope": "121Sb", "quadrupole_coupling_size_MHz": 261, "highest_NQR_line_MHz": 78.3}, "Se1": {"Vzz_1e21_V_per_m2": -31.6, "asymmetry": 0.23}, "Se2": {"Vzz_1e21_V_per_m2": -42.0, "asymmetry": 0.16}, "Se3": {"Vzz_1e21_V_per_m2": -31.5, "asymmetry": 0.2}}}, "structure": {"cell": {"a": 12.352, "b": 3.83, "c": 12.606}, "sites": [["Sb", "4c", 0.0253, 0.25, 0.2429], ["Sb", "4c", 0.2585, 0.25, 0.0665], ["Se", "4c", 0.3853, 0.25, 0.5311], ["Se", "4c", 0.2333, 0.25, 0.2709], ["Se", "4c", 0.5165, 0.25, 0.8826]], "relaxed_in": "r²SCAN+rVV10", "starting_structure": "a calculated one from the Alexandria database"}, "ground_state": {"method": "r²SCAN+rVV10", "program": "dft", "energy_above_hull_meV_per_atom": 68, "magnetic_order": "none"}, "notes_on_the_results": {"notes": ["By Löwdin's projections, Sb1's p orbital along the axis of Vzz holds 0.98 electrons, and the two across it 0.79 each on average; Sb2's p orbital along the axis of Vzz holds 1.00 electrons, and the two across it 0.79 each on average. These counts move charge from anions to cations, so they compare only between sites with like neighbours, and to about 0.03 electron. In our tests such counts followed large changes of a gradient, but not always those of about 10%.", "The remaining notes are on the crystal's structure and ground state.", "The crystal's relaxation moved far from the starting structure.", "The crystal lies 68 meV per atom above another structure of this formula, a measured one (COD 1537807) in space group Pnma too but with its atoms arranged differently.", "In r²SCAN+rVV10, a gap as narrow as this crystal's is often half the real one, or less."]}, "run_times": {"this_property": ["r²SCAN+rVV10 single point with electric field gradients (20 atoms, 90 k-points): 23 s on 16 vCPUs (AMD EPYC).", "r²SCAN+rVV10 single point (20 atoms, 90 k-points): 30 s on 16 vCPUs (AMD EPYC).", "Together these used 14 vCPU-minutes."]}}